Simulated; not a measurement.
{"material": "amorphous SiO₂/largely crystalline HfO₂ with an oxide layer of 75% Ho and 25% Ce", "family": "dipole layers between amorphous silica and largely crystalline hafnia", "design": {"dopant": "Ho", "codopant": "Ce", "share": 25}, "added_cations_1e14_per_cm2": {"Ce": 1.81, "Ho": 5.44}, "method": "Learned potentials made this structure. NEP89 quenched the two films, and PET-MAD relaxed them, and then, with every mass set to 25 u, melted the middle of the stack at 5000 K, held it at 3200 K for 4.5 ps, cooled it to 1400 K in 9 ps and then to 100 K, and relaxed it. r²SCAN in our DFT code at 500 eV (PAW, Γ point, dipole correction) then relaxed it for up to 12 steps, towards 0.12 eV/Å. Atoms tagged 0 stayed where the potentials put them, and those tagged 2 moved as one body. The undoped stacks' and crystalline oxides' values were calculated beforehand in our DFT code, with the same PAW files. A threshold shift is the vacuum step of a blank, which is the same stack with a layer of HfO₂, less this stack's. The learned potential is poor for open 4f shells, so it melted Y in place of Ho, and only the DFT relaxation tells the two apart. There Ho is trivalent, with its 4f electrons held in the core, so their levels are left out of the gap.", "check_against_measurements": "This method missed its check: for six elements, differences between mean shifts were 0.32 V off, where 0.25 was allowed and predicting no change gives 0.44. That supports a large change's direction, and not its size. The other quantities are unchecked. No measured shift was compared for Ce. No measured shift was compared for Ho.", "limits": "There is no silicon channel, gate metal or fixed charge, and the layer was put at the interface by hand. The potentials have no explicit long-range electrostatics. PET-MAD's energies favour large dipoles more than r²SCAN's do, so it probably exaggerates differences between layers. The slab's free faces can set its gap. The melt's height is fixed by an assumed volume for each oxide, which the added thickness mostly repeats.", "note": "This is one small glass. Its step scatters from glass to glass by 0.6 to 1.2 V, depending on the layer, so only the mean of many is a prediction. A state's shares are as our DFT code divides it among the atoms, and another division would give other shares.", "caution": "Some of these results are doubtful; see the notes after them.", "zero_of_the_shifts": "The blank only adds HfO₂ to HfO₂, which should shift nothing, yet its vacuum step lies 0.26 ± 0.05 V from that of the stack with no layer, for an unknown cause. So the zero of these shifts is unsure by about that much, and those from the blank were mostly more negative than the measured ones.", "threshold_shift_of_all_cells_V": {"mean": -0.411, "standard_error": 0.067, "cells": 126, "mean_from_the_stack_with_no_layer": -0.133}, "r2SCAN": {"vacuum_step_hafnia_less_silica_eV": -1.157, "slab_gap_eV": 0.788, "highest_filled_state_shares": {"O": 0.95, "Si": 0.02, "Hf": 0.0, "Ho": 0.03, "Ce": 0.0}, "lowest_empty_state_shares": {"O": 0.04, "Si": 0.0, "Hf": 0.0, "Ho": 0.0, "Ce": 0.96}, "threshold_shift_V": -0.073, "largest_force_left_eV_per_angstrom": 0.083, "dopants": {"Ce": {"effective_coordination_number": 4.35, "oxygen_bond_angstrom": 2.217, "share_of_its_oxygens_on_Si": 0.6, "share_of_its_oxygens_on_Hf": 0.3}, "Ho": {"effective_coordination_number": 4.79, "oxygen_bond_angstrom": 2.22, "share_of_its_oxygens_on_Si": 0.45, "share_of_its_oxygens_on_Hf": 0.35}}, "Si_O_Si_bridges": 41, "oxygens_on_one_Si": 14, "O_O_bonds": 0}, "structure_from_the_learned_potentials": {"cell_angstrom": [10.5, 10.5, 29.0], "elements": "O Si O O Si Si O O O O O Si O Si O Si O O Si O O O O Si Si O Si O Si O Si O O O Si Si O O Si O O O Si O Si O Si Si Si O O O Si Si O O O Si O O O O O O O Si O O O O O O O O O Hf Hf O O O O O O O O Hf O O O O O O O Hf O O O O O O Hf Hf O O O O Hf O Hf Hf O O O Hf Hf O O O O Hf O O O Hf O Hf O O O Hf Hf Hf O Hf O Hf O Hf Hf Hf Hf O O Hf O Ho Ce O O O O Ho O O Ho O Ho Ho O O Ce O O O Ho", "tags": "100000110010011000101101101111001010101110010001001100001110001000001010212211122222122112221212211112211111122111121221112122222222221111221111111111111111111111111", "positions_angstrom": [[8.288, 9.54, 9.509], [5.124, 1.172, 6.12], [5.323, 3.706, 8.458], [8.865, 1.651, 5.823], [7.66, 2.62, 6.342], [10.136, 1.412, 6.793], [7.996, 1.47, 12.755], [4.056, 0.384, 10.221], [8.237, 4.099, 6.089], [4.528, 6.225, 8.464], [9.746, 0.108, 18.7], [8.641, 9.618, 7.95], [7.549, 8.554, 5.098], [5.356, 0.738, 11.1], [2.609, 2.653, 11.732], [0.167, 6.698, 8.484], [8.772, 8.165, 7.248], [3.753, 8.69, 8.925], [3.024, 10.052, 9.305], [9.89, 0.076, 7.671], [9.056, 2.814, 10.568], [6.453, 3.369, 17.739], [0.75, 8.021, 7.688], [9.749, 7.818, 11.349], [1.123, 10.316, 14.307], [2.434, 0.303, 7.983], [7.175, 8.826, 10.441], [8.069, 7.916, 11.455], [2.25, 4.042, 11.026], [3.332, 4.408, 9.852], [5.025, 7.752, 8.508], [9.002, 6.321, 5.279], [7.892, 4.082, 12.621], [10.246, 2.674, 7.821], [0.838, 10.428, 11.207], [6.013, 2.256, 8.655], [1.484, 0.147, 12.699], [3.163, 4.462, 7.06], [10.398, 2.607, 9.622], [2.186, 5.193, 12.169], [6.341, 9.894, 11.343], [3.552, 1.296, 5.739], [1.809, 5.321, 6.758], [10.017, 10.097, 14.477], [9.44, 5.14, 6.308], [1.423, 5.681, 8.311], [2.34, 0.419, 6.374], [8.83, 2.785, 12.202], [8.935, 7.883, 5.639], [7.305, 10.165, 7.225], [1.842, 9.577, 10.288], [0.764, 8.18, 20.036], [4.047, 4.688, 8.452], [1.264, 8.144, 6.138], [5.156, 1.198, 7.758], [0.493, 4.634, 6.038], [6.193, 7.894, 9.604], [7.596, 3.957, 16.706], [0.411, 1.164, 10.246], [9.471, 5.82, 7.785], [0.996, 1.225, 5.968], [10.416, 8.448, 5.235], [10.145, 2.898, 13.194], [2.024, 6.709, 5.892], [6.22, 2.295, 5.63], [6.49, 9.203, 6.177], [7.465, 2.416, 7.946], [5.609, 8.139, 7.032], [10.215, 7.183, 9.942], [2.268, 9.375, 5.851], [0.879, 3.777, 10.098], [5.518, 10.246, 5.442], [4.426, 5.005, 23.852], [4.903, 1.847, 15.113], [6.911, 10.254, 22.084], [8.386, 3.254, 23.471], [8.003, 6.645, 19.992], [3.217, 7.69, 18.808], [6.923, 9.947, 15.521], [1.661, 3.251, 22.086], [4.429, 8.503, 23.849], [6.908, 3.255, 22.089], [9.633, 3.262, 21.884], [4.429, 1.504, 23.849], [6.707, 10.426, 18.571], [5.796, 5.005, 22.379], [4.386, 10.256, 21.892], [1.043, 7.258, 17.304], [7.758, 2.892, 15.494], [1.661, 6.751, 22.088], [1.986, 1.499, 23.899], [9.681, 1.506, 23.838], [5.759, 1.498, 20.269], [0.548, 5.001, 22.371], [9.65, 6.53, 18.902], [7.24, 8.505, 23.9], [1.986, 4.998, 23.901], [0.601, 1.886, 20.155], [8.476, 8.598, 19.829], [8.296, 4.626, 19.967], [1.564, 0.922, 18.628], [0.551, 8.5, 22.368], [4.382, 6.756, 21.893], [5.79, 5.027, 20.316], [8.381, 2.146, 19.696], [8.956, 7.869, 16.847], [6.718, 3.273, 19.764], [3.256, 2.049, 17.996], [2.86, 8.487, 16.761], [0.551, 1.5, 22.368], [7.242, 1.503, 23.899], [1.317, 9.751, 17.556], [2.306, 3.921, 15.46], [8.175, 0.103, 19.874], [4.728, 6.633, 19.578], [1.986, 8.502, 23.899], [5.49, 8.46, 20.31], [6.91, 6.754, 22.089], [1.664, 10.251, 22.083], [9.825, 5.978, 16.904], [3.838, 7.058, 15.766], [7.58, 7.699, 14.287], [9.679, 5.006, 23.845], [10.044, 3.482, 19.424], [9.681, 8.502, 23.84], [8.387, 6.752, 23.472], [4.381, 3.259, 21.894], [9.634, 6.755, 21.883], [7.239, 5.004, 23.902], [3.132, 3.25, 23.478], [8.387, 10.252, 23.469], [5.798, 1.503, 22.377], [9.637, 10.254, 21.883], [3.133, 10.25, 23.475], [6.489, 6.817, 18.551], [2.526, 3.774, 17.46], [0.847, 4.882, 17.914], [1.517, 6.414, 19.211], [3.133, 6.75, 23.478], [5.799, 8.504, 22.377], [4.749, 10.202, 19.604], [0.685, 4.905, 20.338], [9.057, 4.003, 17.471], [10.198, 8.687, 18.38], [10.163, 5.166, 15.103], [6.822, 7.784, 16.384], [10.474, 2.896, 15.319], [0.747, 2.522, 17.532], [4.403, 9.724, 17.446], [2.9, 0.065, 19.753], [4.56, 4.165, 13.694], [3.098, 5.582, 14.106], [1.479, 1.302, 14.93], [2.103, 9.22, 14.957], [6.267, 2.829, 13.706], [6.197, 1.78, 10.172], [5.746, 0.894, 16.711], [8.656, 5.881, 13.66], [10.136, 6.952, 12.61], [5.039, 1.324, 12.537], [8.04, 9.758, 13.73], [7.577, 5.515, 16.15], [3.306, 5.18, 18.831], [10.096, 9.409, 11.532], [3.213, 2.202, 13.692]]}, "structure_after_r2SCAN": {"cell_angstrom": [10.5, 10.5, 29.0], "elements": "O Si O O Si Si O O O O O Si O Si O Si O O Si O O O O Si Si O Si O Si O Si O O O Si Si O O Si O O O Si O Si O Si Si Si O O O Si Si O O O Si O O O O O O O Si O O O O O O O O O Hf Hf O O O O O O O O Hf O O O O O O O Hf O O O O O O Hf Hf O O O O Hf O Hf Hf O O O Hf Hf O O O O Hf O O O Hf O Hf O O O Hf Hf Hf O Hf O Hf O Hf Hf Hf Hf O O Hf O Ho Ce O O O O Ho O O Ho O Ho Ho O O Ce O O O Ho", "tags": "100000110010011000101101101111001010101110010001001100001110001000001010212211122222122112221212211112211111122111121221112122222222221111221111111111111111111111111", "positions_angstrom": [[8.255, 9.577, 9.502], [5.124, 1.172, 6.12], [5.323, 3.706, 8.458], [8.865, 1.651, 5.823], [7.66, 2.62, 6.342], [10.136, 1.412, 6.793], [7.813, 1.481, 12.539], [3.996, 0.398, 10.197], [8.237, 4.099, 6.089], [4.528, 6.225, 8.464], [9.477, 0.221, 18.092], [8.641, 9.618, 7.95], [7.549, 8.554, 5.098], [5.294, 0.725, 11.07], [2.436, 2.828, 11.735], [0.167, 6.698, 8.484], [8.772, 8.165, 7.248], [3.753, 8.69, 8.925], [2.993, 10.034, 9.289], [9.89, 0.076, 7.671], [8.944, 2.778, 10.368], [6.244, 3.455, 17.263], [0.75, 8.021, 7.688], [9.746, 7.87, 11.326], [0.985, 10.461, 14.124], [2.434, 0.303, 7.983], [7.148, 8.83, 10.4], [8.055, 7.895, 11.37], [2.133, 4.171, 10.94], [3.282, 4.37, 9.803], [5.025, 7.752, 8.508], [9.002, 6.321, 5.279], [7.768, 4.099, 12.344], [10.246, 2.674, 7.821], [0.78, 10.492, 11.093], [6.013, 2.256, 8.655], [1.392, 0.332, 12.555], [3.163, 4.462, 7.06], [10.355, 2.653, 9.541], [2.088, 5.439, 11.941], [6.282, 9.878, 11.297], [3.552, 1.296, 5.739], [1.809, 5.321, 6.758], [9.879, 10.259, 14.296], [9.44, 5.14, 6.308], [1.423, 5.681, 8.311], [2.34, 0.419, 6.374], [8.672, 2.768, 11.976], [8.935, 7.883, 5.639], [7.305, 10.165, 7.225], [1.788, 9.573, 10.246], [0.493, 8.288, 19.493], [4.047, 4.688, 8.452], [1.264, 8.144, 6.138], [5.156, 1.198, 7.758], [0.493, 4.634, 6.038], [6.194, 7.861, 9.593], [7.386, 4.044, 16.245], [0.408, 1.221, 10.126], [9.471, 5.82, 7.785], [0.996, 1.225, 5.968], [10.416, 8.448, 5.235], [10.007, 2.813, 12.928], [2.024, 6.709, 5.892], [6.22, 2.295, 5.63], [6.49, 9.203, 6.177], [7.465, 2.416, 7.946], [5.609, 8.139, 7.032], [10.226, 7.186, 9.948], [2.268, 9.375, 5.851], [0.748, 3.876, 10.058], [5.518, 10.246, 5.442], [4.159, 5.085, 23.327], [4.788, 2.151, 14.941], [6.643, 10.334, 21.56], [8.118, 3.335, 22.947], [7.793, 6.733, 19.478], [2.95, 7.76, 18.332], [6.642, 10.002, 15.207], [1.393, 3.331, 21.561], [4.161, 8.583, 23.324], [6.64, 3.336, 21.564], [9.366, 3.343, 21.359], [4.161, 1.584, 23.324], [6.478, 10.53, 18.224], [5.528, 5.085, 21.854], [4.118, 10.336, 21.367], [0.809, 7.463, 16.767], [7.674, 2.892, 15.128], [1.393, 6.831, 21.563], [1.719, 1.579, 23.374], [9.413, 1.586, 23.313], [5.402, 1.66, 19.757], [0.28, 5.082, 21.846], [9.436, 6.613, 18.361], [6.973, 8.586, 23.375], [1.718, 5.079, 23.376], [0.286, 1.875, 19.709], [8.28, 8.672, 19.28], [8.039, 4.718, 19.484], [1.351, 1.02, 18.172], [0.283, 8.58, 21.844], [4.115, 6.837, 21.369], [5.519, 5.108, 19.799], [8.093, 2.216, 19.22], [8.664, 7.936, 16.292], [6.437, 3.365, 19.281], [3.019, 2.12, 17.554], [2.702, 8.61, 16.392], [0.283, 1.581, 21.843], [6.974, 1.584, 23.374], [1.13, 9.892, 17.068], [2.235, 4.049, 15.054], [8.031, 0.163, 19.409], [4.489, 6.721, 19.096], [1.719, 8.582, 23.375], [5.237, 8.539, 19.797], [6.642, 6.834, 21.565], [1.396, 10.332, 21.558], [9.65, 6.136, 16.38], [3.985, 7.289, 15.452], [7.166, 7.79, 13.879], [9.412, 5.087, 23.32], [9.74, 3.493, 19.004], [9.413, 8.583, 23.315], [8.119, 6.833, 22.948], [4.113, 3.34, 21.369], [9.366, 6.835, 21.359], [6.971, 5.084, 23.377], [2.864, 3.33, 22.953], [8.119, 10.333, 22.945], [5.53, 1.584, 21.853], [9.369, 10.335, 21.359], [2.866, 10.33, 22.95], [6.259, 6.884, 18.051], [2.344, 3.889, 17.06], [0.738, 5.129, 17.223], [1.237, 6.519, 18.707], [2.865, 6.83, 22.953], [5.531, 8.585, 21.852], [4.492, 10.324, 19.184], [0.426, 4.954, 19.776], [8.832, 4.181, 17.023], [9.951, 8.803, 17.797], [9.816, 5.135, 14.634], [6.332, 7.748, 15.916], [10.203, 2.997, 15.019], [0.506, 2.737, 17.244], [4.181, 9.875, 17.044], [2.623, 0.115, 19.291], [4.517, 4.334, 13.34], [3.094, 5.713, 13.797], [1.33, 1.416, 14.814], [1.985, 9.299, 14.596], [6.109, 2.919, 13.426], [6.156, 1.777, 10.176], [5.578, 0.97, 16.409], [8.284, 5.994, 13.303], [10.015, 7.07, 12.657], [4.906, 1.314, 12.485], [7.898, 9.799, 13.577], [7.212, 5.523, 15.545], [3.08, 5.267, 18.395], [10.044, 9.471, 11.45], [3.069, 2.303, 13.62]]}, "notes_on_the_results": {"known_limit": "Where our DFT code holds a lanthanide's 4f shell in the core, it uses pslibrary's PAW files with an added f projector. That projector was set by agreement with VASP, so a repeat in VASP isn't wholly independent. "}, "run_times": ["melt and quench of 2 cells with the learned potential PET-MAD, 64 runs (165 atoms): 2,097 to 5,542 s each on 4 vCPUs (AMD EPYC, Intel Xeon).", "r²SCAN relaxation in our DFT code, 128 runs (165 atoms): 341 to 6,477 s each on 16 vCPUs (AMD EPYC, Intel Xeon).", "HSE06 single point in our DFT code, 4 runs (165 atoms): 601 to 777 s each on 16 vCPUs (AMD EPYC)."]}